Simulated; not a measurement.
{"formula": "K2Tl2OsO6", "space_group": "C2/m", "property": "electric field gradients and quadrupole couplings", "method": {"name": "r²SCAN", "program": "dft", "known_error": "These runs use's own PAW data, which differ from the ground state's."}, "notes": ["The gradients are for atoms at rest. Vzz is the tensor's principal value of largest size. A coupling is the size of eQVzz/h, for the isotope's tabulated quadrupole moment Q (Stone, IAEA, INDC(NDS)-0833, 2021). A site's number counts its element's sites in the structure's order.", "Spin–orbit coupling is left out, which can move the gradients at and beside Tl and Os. In our tests it moved some heavy elements' by next to nothing, and Bi's in Bi₂Se₃ by over half.", "We haven't compared a gradient at Tl and Os with measurement, so the known error doesn't cover it."], "caution": "Some of these results are doubtful; see the notes after them.", "structure": {"cell": {"a": 6.536, "b": 10.741, "c": 6.057, "beta": 105.24}, "sites": [["K", "4g", 0, 0.3446, 0], ["Tl", "4h", 0, 0.1624, 0.5], ["Os", "2a", 0, 0, 0], ["O", "4i", 0.1673, 0, 0.7818], ["O", "8j", 0.1699, 0.1217, 0.1689]], "relaxed_in": "r²SCAN", "starting_structure": "a calculated one from the Alexandria database"}, "values": {"sites": {"K": {"Vzz_1e21_V_per_m2": -2.28, "asymmetry": 0.62, "isotope": "39K", "quadrupole_coupling_size_MHz": 3.32, "highest_NQR_line_MHz": 1.76}, "Tl": {"Vzz_1e21_V_per_m2": 13.8, "asymmetry": 0.3}, "Os": {"Vzz_1e21_V_per_m2": 19.7, "asymmetry": 0.37, "Vzz_axis": "towards a neighbouring O", "isotope": "189Os", "quadrupole_coupling_size_MHz": 409, "highest_NQR_line_MHz": 209}, "O1": {"Vzz_1e21_V_per_m2": 4.04, "asymmetry": 0.34, "isotope": "17O", "quadrupole_coupling_size_MHz": 2.5, "highest_NQR_line_MHz": 0.735}, "O2": {"Vzz_1e21_V_per_m2": -3.66, "asymmetry": 0.9, "isotope": "17O", "quadrupole_coupling_size_MHz": 2.27, "highest_NQR_line_MHz": 0.61}}}, "ground_state": {"method": "r²SCAN", "program": "dft", "energy_above_hull_meV_per_atom": 36, "magnetic_order": "none"}, "notes_on_the_results": {"notes": ["By Löwdin's projections in the DFT code, Os's d orbitals hold 5.43 electrons, and dxy + dx²−y² − (dxz + dyz)/2 − dz² is −0.10, with z along the axis of Vzz. These counts move charge from anions to cations, so they compare only between sites with like neighbours, and to about 0.03 electron. A positive imbalance makes Vzz more positive, but uneven p orbitals, which aren't counted, often outweigh it.", "Where the asymmetry is near 1, Vzz's sign and axis say little.", "The remaining notes are on the crystal's structure and ground state.", "At its size, the gap in r²SCAN is typically 20 to 40% too narrow, by our tests, and can be under half the real one."]}, "run_times": {"this_property": ["r²SCAN single point with electric field gradients (11 atoms, 192 k-points): 16 s on 4 vCPUs (Intel Xeon).", "r²SCAN single point (11 atoms, 192 k-points): 48 s on 4 vCPUs (Intel Xeon).", "Together these used 4.3 vCPU-minutes."]}}